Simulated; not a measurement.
{"formula": "SrCoSbO5", "space_group": "C2/c", "property": "Raman spectrum", "method": {"name": "harmonic modes at Γ, from force constants by displacements in r²SCAN+U", "program": "The DFT code, with our own scripts for the modes and their symmetries", "known_error": "In our tests on 11 magnets with a gap, ten of them with a U, half of 62 measured Raman lines were met within 1.2%, and nine in ten within 3.8%."}, "notes": ["Only a few kinds of bond are examined in naming a mode's motion, so it may also stretch others.", "Scattering by magnons is left out.", "Wavevectors q are in the reciprocal axes of the conventional cell.", "The values leave out spin–orbit coupling.", "The remaining notes are on the crystal's structure and ground state.", "In our tests on oxides, the gap in r²SCAN with a U missed measured ones by 0.5 eV on average, and was about as often too wide as too narrow.", "r²SCAN+U can choose the wrong magnetic order, or give one to a crystal that really has none."], "caution": "Some of these results are doubtful; see the notes after them.", "structure": {"cell": {"a": 6.695, "b": 9.399, "c": 7.34, "beta": 111.77}, "sites": [["Sr", "4e", 0, 0.334, 0.25], ["Co", "4e", 0, 0.6823, 0.25], ["Sb", "4a", 0, 0, 0], ["O", "4e", 0, 0.0721, 0.25], ["O", "8f", 0.0955, 0.1951, 0.5988], ["O", "8f", 0.1908, 0.4426, 0.9256]], "relaxed_in": "r²SCAN+U (U = 2.3 eV on Co)", "starting_structure": "a calculated one from the Alexandria database"}, "values": {"lines_allowed_by_symmetry": 21, "strongest_line_cm-1": null, "strongest_line_percent_of_area": null, "strongest_line_efficiency_1e-9_per_cm_per_sr": null, "total_efficiency_1e-9_per_cm_per_sr": null, "lines": [{"frequency_cm-1": 50, "symmetry": "Bg", "kinetic_energy_and_motion": "Sr 91%"}, {"frequency_cm-1": 81, "symmetry": "Bg", "kinetic_energy_and_motion": "O 71%, Co 29%"}, {"frequency_cm-1": 132, "symmetry": "Ag", "kinetic_energy_and_motion": "Sr 62%, O 23%, Co 15%"}, {"frequency_cm-1": 142, "symmetry": "Bg", "kinetic_energy_and_motion": "Sr 56%, Co 37%"}, {"frequency_cm-1": 195, "symmetry": "Bg", "kinetic_energy_and_motion": "Co 49%, Sr 41%"}, {"frequency_cm-1": 211, "symmetry": "Bg", "kinetic_energy_and_motion": "O 88%"}, {"frequency_cm-1": 216, "symmetry": "Ag", "kinetic_energy_and_motion": "Co 39%, O 30%, Sr 30%"}, {"frequency_cm-1": 255, "symmetry": "Ag", "kinetic_energy_and_motion": "O 84%"}, {"frequency_cm-1": 271, "symmetry": "Bg", "kinetic_energy_and_motion": "O 57%, Co 43%"}, {"frequency_cm-1": 317, "symmetry": "Ag", "kinetic_energy_and_motion": "O 99%"}, {"frequency_cm-1": 360, "symmetry": "Bg", "kinetic_energy_and_motion": "O 91%"}, {"frequency_cm-1": 397, "symmetry": "Ag", "kinetic_energy_and_motion": "O 75%, Co 25%"}, {"frequency_cm-1": 403, "symmetry": "Bg", "kinetic_energy_and_motion": "O 90%"}, {"frequency_cm-1": 440, "symmetry": "Ag", "kinetic_energy_and_motion": "O 99%"}, {"frequency_cm-1": 447, "symmetry": "Bg", "kinetic_energy_and_motion": "O 91%"}, {"frequency_cm-1": 492, "symmetry": "Ag", "kinetic_energy_and_motion": "O 99%"}, {"frequency_cm-1": 512, "symmetry": "Bg", "kinetic_energy_and_motion": "O 97%; stretches Sb–O and Co–O"}, {"frequency_cm-1": 581, "symmetry": "Ag", "kinetic_energy_and_motion": "O 91%; stretches Co–O"}, {"frequency_cm-1": 608, "symmetry": "Bg", "kinetic_energy_and_motion": "O 93%; stretches Sb–O and Co–O"}, {"frequency_cm-1": 735, "symmetry": "Ag", "kinetic_energy_and_motion": "O 100%; stretches Sb–O and Co–O"}, {"frequency_cm-1": 808, "symmetry": "Bg", "kinetic_energy_and_motion": "O 97%; stretches Sb–O"}], "optical_modes_by_where_symmetry_allows_them": {"Raman": "9Ag + 12Bg", "infrared": "11Au + 13Bu"}}, "ground_state": {"method": "r²SCAN+U", "program": "dft", "energy_above_hull_meV_per_atom": 57, "magnetic_order": "antiferromagnetic"}, "notes_on_the_results": {"notes": ["The lines' areas aren't calculated. The DFT code gives a magnet's only in a GGA, and in PBEsol without a U this one has no gap, or almost none.", "Its harmonic spectrum, by frozen waves, has a mode of 10i cm⁻¹ at q = (0, 1/2, 0), so the crystal may distort at 0 K, and all of this is for the undistorted structure."]}, "run_times": {"this_property": ["r²SCAN+U finite-difference Γ-point phonons with their ground state (32 atoms, 40 k-points, spin-polarised): 10 min on 16 vCPUs (AMD EPYC).", "PBEsol single point (32 atoms, 24 k-points, spin-polarised): 31 s on 4 vCPUs (Intel Xeon).", "Together these used 2.8 vCPU-hours."]}}